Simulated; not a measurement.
{"formula": "Sr2AgGa3Sn4", "space_group": "P-4m2", "property": "orbital make-up of the electronic states", "method": {"name": "r²SCAN, with Löwdin's projections of the states", "program": "our DFT code", "known_error": "In our tests on 61 crystals, our DFT code and VASP agreed within 0.05 eV on a centre and 1 point on a share nine times in ten, but another choice of orbitals often changes a share by 10 to 60% of itself, and typically moves a centre by 0.1 eV, or by 0.3 for an early metal's d and 0.7 for a metal's p."}, "notes": ["Our DFT code projects the states on free atoms' orbitals, made orthogonal by Löwdin's method, and our own script averages over energy, so counts and shares are approximate.", "A shell's centre is the mean energy of the middle 80% of its filled states, over all its element's atoms, and its marks are the means around their 10% and 90% points. Its count includes its share of the bonds, so a formally empty shell has one too.", "Energies are from the Fermi level, and states are counted down to −12 eV, or −17 for Ga 4s, Ga 4p, Sn 5s and Sn 5p. A shell may have gaps between its marks, so its centre is a mean and needn't be a level. Weight in a distant band can pull a mark far out, and the centre too.", "Densities of states are of both spins, and are converged to about 5%, except beside narrow peaks and in dips. Those at the Fermi level are averaged over about 0.1 eV, so beside a steep edge they take in its tail.", "The rest of the states lies in shells that aren't named, such as most elements' outer s, or in no orbital, as between the atoms. Most metals' empty p shells aren't projected on, so their neighbours' counts and shares take in part of that weight.", "The empty d shell of Sr is projected on for the shares, and not for the counts.", "The d shell of Sr is wide enough to take in part of the neighbours' states, so its weight at the Fermi level can be too high.", "These states are calculated without spin–orbit coupling, which would split Sn 5p.", "The remaining notes are on the crystal's structure and ground state.", "r²SCAN puts grey tin, the reference for Sn, about 0.1 eV per atom too far below white tin, the metal (against the real difference in Mehl et al., arXiv:2010.07168). So a metal's formation energy can be about 0.1 eV too high for each Sn atom, as our fit to measured intermetallics also finds, with a wide scatter. That changes its energy above the hull only where elemental Sn is a competing phase."], "values": {"filled_shells": {"Ag 4d": {"electrons_per_atom": 9.8, "centre_eV": -5.19, "lower_mark_eV": -5.7, "upper_mark_eV": -4.3}, "Ga 4s": {"electrons_per_atom": 1.2, "centre_eV": -6.66, "lower_mark_eV": -10.0, "upper_mark_eV": -2.1}, "Ga 4p": {"electrons_per_atom": 2.3, "centre_eV": -3.74, "lower_mark_eV": -8.6, "upper_mark_eV": -0.9}, "Sn 5s": {"electrons_per_atom": 1.4, "centre_eV": -7.45, "lower_mark_eV": -10.1, "upper_mark_eV": -2.4}, "Sn 5p": {"electrons_per_atom": 2.9, "centre_eV": -3.05, "lower_mark_eV": -7.3, "upper_mark_eV": -0.7}}, "states_at_the_fermi_level_per_eV_per_atom": 0.28, "mean_states_per_eV_per_atom_in_ranges_from_the_fermi_level": {"−1.5 to 0 eV": 0.38, "−0.3 to 0 eV": 0.3, "0 to 0.3 eV": 0.29, "0 to 1.5 eV": 0.38}, "shares_at_the_fermi_level_percent": {"Sn 5p": 46, "Ga 4p": 16, "Sr 4d": 14, "Sn 5s": 8, "Ga 4s": 8, "Ag 4d": 2, "the rest": 7}, "states_at_the_fermi_level_per_eV_per_atom_of_its_element": {"Sr 4d": 0.19, "Ag 4d": 0.047, "Ga 4s": 0.071, "Ga 4p": 0.15, "Sn 5s": 0.057, "Sn 5p": 0.32}}, "structure": {"cell": {"a": 4.92, "c": 10.771}, "sites": [["Sr", "2g", 0, 0.5, 0.2362], ["Ag", "1a", 0, 0, 0], ["Ga", "1b", 0.5, 0.5, 0], ["Ga", "2g", 0, 0.5, 0.6259], ["Sn", "1c", 0.5, 0.5, 0.5], ["Sn", "1d", 0, 0, 0.5], ["Sn", "2g", 0, 0.5, 0.8719]], "relaxed_in": "r²SCAN", "starting_structure": "a calculated one from the Alexandria database"}, "ground_state": {"method": "r²SCAN", "program": "our DFT code", "energy_above_hull_meV_per_atom": 71, "magnetic_order": "none"}, "notes_on_the_results": {"notes": ["Within 1.5 eV of the Fermi level the density of states, per eV and atom and averaged over about 0.1 eV, is highest (0.53) at the upper end of that range. Within 1.5 eV of the Fermi level it is lowest (0.27) at −0.10 eV."]}, "run_times": {"this_property": ["Our DFT code, r²SCAN single point with density of states, 2 runs (10 atoms, 196 k-points, 1,176-point k-mesh for the density of states): 31 to 35 s each on 16 vCPUs (AMD EPYC).", "Of these, the runs added for the analysis of the shells (methods run: r²SCAN) used 8.3 vCPU-minutes.", "Of these, the runs added for the analysis of the Fermi level (methods run: r²SCAN) used 9.3 vCPU-minutes.", "A calculation may also rest on runs that weren't added for it."]}}